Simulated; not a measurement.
{"formula": "H5As3O10", "space_group": "P-1", "property": "lattice thermal conductivity", "of": {"temperature_K": 300}, "method": {"name": "harmonic phonons by finite displacements in r²SCAN+rVV10", "program": "Our DFT code for the forces and phonopy 4.13 for the interpolation, with our own scripts for the force constants and sums", "known_error": "In our tests of r²SCAN, 11 of 136 crystals with a measured structure had an imaginary mode, and in 7 crystals whose lowest mode was at 20i to 73i cm⁻¹, VASP's lay within 9 cm⁻¹ of it."}, "notes": ["The remaining notes are on the crystal's structure and ground state.", "The gap in r²SCAN+rVV10 is typically 20 to 30% too narrow, by our tests."], "caution": "Some of these results are doubtful; see the notes after them.", "structure": {"cell": {"a": 4.666, "b": 5.645, "c": 7.128, "alpha": 100.49, "beta": 98.02, "gamma": 100.67}, "sites": [["H", "1a", 0, 0, 0], ["H", "2i", 0.2205, 0.6654, 0.8937], ["H", "2i", 0.439, 0.301, 0.3294], ["As", "1f", 0.5, 0, 0.5], ["As", "2i", 0.1079, 0.2591, 0.7727], ["O", "2i", 0.0004, 0.794, 0.021], ["O", "2i", 0.1817, 0.7349, 0.3979], ["O", "2i", 0.3228, 0.5515, 0.8169], ["O", "2i", 0.3097, 0.1987, 0.3945], ["O", "2i", 0.334, 0.0633, 0.7229]], "relaxed_in": "r²SCAN+rVV10", "starting_structure": "a measured one from the Crystallography Open Database"}, "values": {"conductivity_W_per_m_K": null}, "ground_state": {"method": "r²SCAN+rVV10", "program": "our DFT code", "energy_above_hull_meV_per_atom": 0, "magnetic_order": "none"}, "notes_on_the_results": {"notes": ["No conductivity was calculated, since the Boltzmann equation needs every phonon to be real.", "There are imaginary modes at 7 of the 8 wavevectors that were calculated. The lowest calculated mode is 484i cm⁻¹ at Γ. It has 56% of its kinetic energy on H, 27% on O and 16% on As. H moves furthest. So the crystal would distort at 0 K, unless zero-point motion prevents it. Heat can make such a structure stable, which harmonic phonons can't show."]}, "run_times": {"this_property": ["Our DFT code, r²SCAN+rVV10 single point, 259 runs: from 5 s (18 atoms, 96 k-points) to 35 s (36 atoms, 48 k-points) on 16 vCPUs, summing to 69 min.", "Our DFT code, r²SCAN DFPT permittivity and Born charges with their ground state (18 atoms, 60 k-points, further k-points of its own for the field's response): 14 s on 16 vCPUs (Intel Xeon).", "phonopy, phonon spectrum and thermal properties from given force constants (18 atoms): 10 s on 4 vCPUs (AMD EPYC).", "phonopy, phonon density of states from given force constants (18 atoms): 4 s on 4 vCPUs (AMD EPYC).", "Together these used 18 vCPU-hours."]}}